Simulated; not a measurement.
{"formula": "Y6SnGe2S3", "space_group": "C2/m", "property": "band gap", "method": {"name": "HSE06, without phonons or spin–orbit coupling, but for the values that name the coupling", "program": "dft", "known_error": "In our tests HSE06 closed several narrow gaps, of up to 0.3 eV, and an optical one of 0.75 eV. A zero can also be false where the real crystal has a lower symmetry."}, "notes": ["The calculation keeps the crystal's symmetry, so it could miss a gap that needs orbitals or charges to order, or atoms to pair."], "structure": {"cell": {"a": 17.897, "b": 4.07, "c": 8.245, "beta": 103.36}, "sites": [["Y", "4i", 0.1694, 0, 0.5806], ["Y", "4i", 0.1714, 0, 0.0911], ["Y", "4i", 0.501, 0, 0.2648], ["Sn", "2a", 0, 0, 0], ["Ge", "4i", 0.3337, 0, 0.6662], ["S", "2c", 0, 0, 0.5], ["S", "4i", 0.333, 0, 0.168]], "relaxed_in": "r²SCAN", "starting_structure": "a calculated one from the Alexandria database"}, "values": {"band_gap_eV": 0.0, "band_gap_with_spin_orbit_eV": 0.0}, "ground_state": {"method": "r²SCAN", "program": "dft", "energy_above_hull_meV_per_atom": 72, "band_gap_eV": 0.0, "band_gap_with_spin_orbit_eV": 0.0, "magnetic_order": "none"}, "notes_on_the_results": {"notes": ["When HSE06 is made self-consistent with spin–orbit coupling, there is still no gap."]}, "run_times": {"this_property": ["HSE06 single point with band energies (12 atoms, 80 k-points, bands at 12 k-points): 40 s on 16 vCPUs (AMD EPYC).", "r²SCAN+SOC single point with band energies (12 atoms, 96 k-points, with a search for the band edges over many further k-points): 79 s on 16 vCPUs (AMD EPYC).", "HSE06+SOC single point with band energies (12 atoms, 80 k-points, bands at 5 k-points): 2.6 min on 32 vCPUs (AMD EPYC).", "Together these used 1.9 vCPU-hours."]}}